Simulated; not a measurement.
{"material": "amorphous In₆₈Sn₃₂ oxide", "family": "amorphous oxide semiconductors", "design": {"base": "In", "second": "Sn", "second_percent": 32, "third": null, "third_percent": 0, "fourth": null, "fourth_percent": 0}, "nominal_atomic_percent": {"In": 25.56, "O": 62.41, "Sn": 12.03}, "method": "One cell of this glass, which learned potentials quenched from the melt and DFT then relaxed. One cell's values scatter about the glass's. Springs kept the hot anions from pairing. So fast a quench leaves more disorder than a real glass has, and the composition may really crystallise or unmix. VASP then calculated the cells in r²SCAN+rVV10 at one k-point, without spin. A cell counts as relaxed if no force is over 0.15 eV/Å. A learned potential proposes how the ions follow a strain or a field, and directions in which it slides are pinned. That can leave one cell's modulus a fifth too high. The moduli are Voigt's averages, an upper bound. Neighbours are counted within 1.32 times the cation's usual distance to its three nearest anions, and their means are over the cations. The mean bond length averages each kind of bond's median. The formation energy is from the elements' crystals and molecules, whose runs had their own cutoff and k-meshes, with no correction. The electrons' responses are plain r²SCAN's. ε∞ is from our DFT code, by perturbation theory on a 3×3×3 mesh, with the cells as VASP had relaxed them. The ions' part of κ is VASP's, with Born charges from a finite field at one k-point. The spectrum is VASP's, of independent electrons on a 3×3×3 mesh, with the empty bands raised by HSE06's shift. Tauc's line is fitted where α is 30,000 to 200,000 per cm, and no gap is given where it ends well below the cells' lowest transitions. The index is at 633 nm, from our DFT code's ε∞, with that spectrum's dispersion.", "check_against_measurements": {"summary": "Against measurements on dense films and bulk glasses of oxides and oxynitrides, this method's mean error, and its root-mean-square error in a change, were: density 1% low and 5% (45 cases); Young's modulus 18% low and 21% (29 cases); index 1% high and 3% (34 cases); dielectric constant κ 3% low and 37% (76 cases); Tauc gap 13% low and 23% (31 cases, and 1 with no value). Over amorphous materials of all sorts, they were 1% high and 2% for 50 bond lengths, and 1% high and 13% for 53 coordination numbers. No formation energy or thermal conductivity was compared. Those cases had ε∞ from VASP's finite field at one k-point, so the index and κ with our DFT code's ε∞ haven't been compared with measurements.", "properties": {"density": {"bar": "met", "least_change_taken_as_resolved": "12%"}, "Young's modulus": {"bar": "missed, with an error in a change of 21% (23% among films), against a bar of 11% and 64% for predicting no change", "least_change_taken_as_resolved": "26%"}, "refractive index": {"bar": "missed, with an error in a change of 4.1% among films, against a bar of 3.5% and 19% for predicting no change", "least_change_taken_as_resolved": "7%"}, "dielectric constant κ": {"bar": "missed, with an error in a change of 37% (45% among films), against a bar of 15% and 90% for predicting no change", "least_change_taken_as_resolved": "57%"}, "mean bond length": {"bar": "missed, with an error in a change of 2.7% among films, against a bar of 2% and 22% for predicting no change", "least_change_taken_as_resolved": "4%"}, "mean coordination number": {"bar": "missed, with an error in a change of 13% (15% among films), against a bar of 10% and 69% for predicting no change", "least_change_taken_as_resolved": "17%"}}}, "atoms_in_the_cell": {"In": 24, "O": 60, "Sn": 12}, "density_g_per_cm3": 6.915, "youngs_modulus_gpa": 128.067, "mean_coordination": 5.833, "mean_bond_length_angstrom": 2.132, "formation_energy_ev_per_atom": -1.781, "static_dielectric_constant": 16.741, "refractive_index": 2.223, "bulk_modulus_gpa": 129.039, "shear_modulus_gpa": 47.98, "electronic_dielectric_constant": 4.559, "hse06_gap_between_levels_at_gamma_ev": 2.013, "failures": [], "structure_from_the_learned_potential": {"cubic_cell_side_angstrom": 10.744, "positions_angstrom": {"In": [[6.376, 3.292, 9.372], [9.146, 9.3, 5.058], [4.075, 2.95, 6.926], [7.343, 8.948, 0.406], [5.328, 6.715, 2.064], [10.119, 6.674, 10.15], [2.494, 5.007, 8.883], [9.694, 0.934, 8.221], [5.58, 6.236, 8.918], [6.795, 6.63, 5.362], [6.193, 9.559, 3.348], [8.729, 1.478, 4.068], [3.494, 9.921, 1.328], [3.276, 5.582, 4.233], [3.809, 1.07, 4.019], [4.992, 0.037, 8.914], [8.391, 4.013, 6.971], [1.402, 8.882, 3.96], [0.07, 6.898, 6.545], [9.192, 7.214, 2.651], [0.557, 1.135, 2.371], [4.205, 3.753, 1.143], [10.61, 9.882, 10.668], [2.498, 8.345, 8.886]], "O": [[0.349, 3.13, 1.455], [7.193, 4.938, 8.321], [0.195, 1.54, 6.644], [3.609, 9.744, 9.998], [2.154, 3.837, 7.185], [8.52, 2.573, 8.856], [8.202, 2.141, 6.037], [10.26, 4.751, 6.398], [8.34, 7.642, 6.358], [9.443, 8.249, 0.8], [3.176, 1.276, 8.209], [9.893, 0.946, 0.724], [5.816, 1.809, 7.933], [10.411, 7.658, 4.426], [4.11, 2.989, 3.101], [6.027, 4.778, 2.619], [10.05, 10.636, 3.615], [1.114, 8.209, 10.467], [5.342, 8.661, 1.541], [5.026, 7.029, 4.198], [4.524, 4.388, 8.462], [7.624, 10.384, 1.995], [7.374, 6.844, 1.421], [1.813, 0.47, 0.682], [2.544, 1.69, 5.6], [5.844, 5.002, 0.062], [6.413, 10.716, 10.415], [8.906, 5.059, 2.855], [7.396, 10.629, 4.728], [0.924, 10.661, 8.779], [4.917, 0.411, 2.317], [7.791, 2.856, 0.686], [7.064, 2.254, 3.103], [1.468, 4.562, 4.324], [9.153, 4.899, 10.714], [2.764, 3.359, 10.432], [8.757, 10.335, 6.89], [9.846, 7.578, 8.354], [2.476, 8.283, 2.169], [7.254, 4.631, 5.248], [5.331, 7.143, 6.918], [8.886, 10.008, 9.462], [2.152, 0.012, 3.228], [1.108, 5.528, 10.37], [2.494, 7.374, 5.037], [6.241, 9.848, 7.468], [3.26, 9.48, 7.226], [6.949, 7.802, 9.407], [7.658, 8.051, 3.869], [0.475, 6.293, 2.137], [4.564, 9.807, 4.692], [1.816, 6.753, 7.701], [10.508, 2.699, 4.032], [5.356, 1.841, 5.379], [5.271, 2.264, 0.145], [3.569, 6.75, 9.979], [0.763, 9.5, 5.917], [4.496, 4.424, 5.396], [3.436, 5.635, 2.006], [0.326, 2.504, 9.267]], "Sn": [[6.566, 1.206, 1.285], [2.082, 6.763, 0.9], [6.804, 0.744, 6.441], [7.559, 4.836, 1.256], [9.692, 2.878, 10.643], [4.112, 8.261, 5.836], [5.873, 3.511, 4.201], [0.854, 3.246, 5.822], [0.064, 4.458, 2.88], [8.1, 8.735, 8.053], [2.014, 1.619, 9.813], [1.779, 0.213, 6.865]]}}, "structure_relaxed_by_dft": {"cubic_cell_side_angstrom": 10.727, "positions_angstrom": {"In": [[6.409, 3.298, 9.361], [9.036, 9.221, 5.049], [4.087, 2.966, 6.922], [7.345, 8.929, 0.418], [5.289, 6.693, 2.003], [10.094, 6.685, 10.049], [2.507, 4.991, 8.9], [9.68, 0.929, 8.204], [5.587, 6.226, 8.898], [6.695, 6.595, 5.347], [6.142, 9.508, 3.351], [8.718, 1.414, 4.065], [3.476, 9.915, 1.358], [3.262, 5.55, 4.204], [3.808, 1.07, 4.027], [5.013, 0.106, 8.942], [8.42, 4.036, 6.934], [1.314, 8.921, 3.934], [0.299, 6.934, 6.475], [9.17, 7.191, 2.634], [0.544, 1.15, 2.369], [4.208, 3.733, 1.134], [10.606, 9.876, 10.659], [2.58, 8.346, 8.931]], "O": [[0.356, 3.143, 1.439], [7.205, 4.95, 8.286], [0.195, 1.52, 6.623], [3.617, 9.805, 10.014], [2.167, 3.846, 7.177], [8.523, 2.584, 8.832], [8.195, 2.147, 6.013], [10.295, 4.762, 6.352], [8.138, 7.694, 6.335], [9.445, 8.225, 0.785], [3.189, 1.291, 8.192], [9.862, 0.963, 0.719], [5.831, 1.842, 7.923], [10.357, 7.634, 4.437], [4.112, 2.984, 3.099], [6.026, 4.782, 2.625], [10.073, 10.531, 3.622], [1.121, 8.205, 10.436], [5.304, 8.651, 1.532], [4.946, 7.032, 4.17], [4.53, 4.393, 8.465], [7.614, 10.351, 2.027], [7.355, 6.842, 1.389], [1.793, 0.478, 0.693], [2.535, 1.69, 5.593], [5.834, 4.99, 0.069], [6.462, 10.704, 10.403], [8.884, 5.036, 2.847], [7.346, 10.595, 4.723], [0.93, 10.657, 8.772], [4.92, 0.417, 2.329], [7.784, 2.86, 0.68], [7.081, 2.252, 3.093], [1.489, 4.488, 4.294], [9.14, 4.912, 10.685], [2.759, 3.347, 10.424], [8.743, 10.334, 6.865], [9.854, 7.533, 8.209], [2.417, 8.291, 2.179], [7.252, 4.626, 5.236], [5.24, 7.117, 6.921], [8.898, 9.968, 9.437], [2.142, 0.042, 3.229], [1.086, 5.525, 10.343], [2.376, 7.318, 5.034], [6.231, 9.861, 7.499], [3.26, 9.473, 7.235], [6.956, 7.776, 9.399], [7.597, 7.988, 3.823], [0.474, 6.27, 2.174], [4.504, 9.772, 4.701], [1.951, 6.754, 7.727], [10.48, 2.648, 4.007], [5.355, 1.836, 5.376], [5.268, 2.238, 0.131], [3.594, 6.759, 10.062], [0.796, 9.433, 5.949], [4.509, 4.432, 5.387], [3.404, 5.61, 2.002], [0.342, 2.521, 9.242]], "Sn": [[6.576, 1.199, 1.295], [2.045, 6.75, 0.918], [6.803, 0.751, 6.446], [7.551, 4.834, 1.254], [9.687, 2.899, 10.612], [4.01, 8.217, 5.83], [5.882, 3.497, 4.195], [0.874, 3.223, 5.817], [0.05, 4.433, 2.891], [8.076, 8.728, 8.031], [2.016, 1.611, 9.794], [1.786, 0.202, 6.862]]}}, "run_times": ["r²SCAN response to a field in our DFT code, 4 runs (96 to 101 atoms): 29 to 35 s each on one H100."]}